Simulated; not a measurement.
{"formula": "Li2FeWO6", "space_group": "P1", "property": "magnetic ground state among collinear orders", "method": {"name": "r²SCAN+U (U = 2.5 eV on Fe and 3 eV on W)", "program": "dft", "known_error": "On oxides and halides with a U in our tests, it told rightly whether a magnet has a net moment or is an antiferromagnet in 158 of 184, missed measured ordered moments by 0.3 μB on average, and gave an order to 10 of 11 that really have none. Its competing phases and elements may have used any of our builds. Put on one zero, their energies agreed within 0.13 meV per atom in nine of ten, but about one magnetic run in fifty ended in another state."}, "notes": ["The moments are spins alone, and a site's is that within a sphere whose radius is about 0.4 of its atom's shortest bond.", "A label such as O2 counts that element's sites, in the structure's order.", "The values with spin–orbit coupling rest on a further run, with no atom moved and the spins started along c. All the others leave it out.", "In our tests on oxides, the gap in r²SCAN with a U missed measured ones by 0.5 eV on average, and was about as often too wide as too narrow."], "caution": "Some of these results are doubtful; see the notes after them.", "values": {"magnetic_order": "antiferromagnetic", "kind_of_order_is_decided_in_this_method": true, "net_moment_μB_per_formula_unit": 0.0, "site_moments_μB": {"Fe": [3.34, -3.34], "O2": [0.06, -0.06], "O3": [0.16, -0.16]}, "with_spin_orbit": {"sizes_of_spin_moments_μB": {"Fe": 3.34, "O": {"from": 0.0, "to": 0.16}}}, "without_it_on_the_same_k_points": {"sizes_of_spin_moments_μB": {"Fe": 3.34, "O": {"from": 0.0, "to": 0.16}}}, "list_of_orders": [{"order": "parallel spins", "energy_meV_per_magnetic_atom": 0}, {"order": "spins opposed in 1/3 of the Fe–Fe pairs at 5.01 Å and 1/6 at 5.34 Å", "energy_meV_per_magnetic_atom": 20}, {"order": "the ground state's order (spins opposed in 2/3 of the Fe–Fe pairs at 5.01 Å and 2/3 at 5.34 Å)", "energy_meV_per_magnetic_atom": 35}, {"order": "spins opposed in 2/3 of the Fe–Fe pairs at 5.01 Å and 1/3 at 5.34 Å", "energy_meV_per_magnetic_atom": 37}]}, "structure": {"cell": {"a": 4.948, "b": 5.016, "c": 5.285, "alpha": 62.12, "beta": 89.85, "gamma": 61.53}, "sites": [["Li", "1a", 0, 0, 0], ["Li", "1a", 0.4943, 0.0096, 0.4815], ["Fe", "1a", 0.7721, 0.4489, 0.3403], ["W", "1a", 0.2763, 0.4371, 0.843], ["O", "1a", 0.0436, 0.5361, 0.1372], ["O", "1a", 0.184, 0.8934, 0.6632], ["O", "1a", 0.4068, 0.9491, 0.1314], ["O", "1a", 0.5463, 0.2942, 0.6281], ["O", "1a", 0.6672, 0.2825, 0.1448], ["O", "1a", 0.9143, 0.534, 0.6311]], "relaxed_in": "r²SCAN+U (U = 2.5 eV on Fe and 3 eV on W)", "starting_structure": "a calculated one from the Alexandria database"}, "ground_state": {"method": "r²SCAN+U", "program": "dft", "energy_above_hull_meV_per_atom": 110}, "notes_on_the_results": {"notes": ["By their coarse meshes of k-points, the list's energies can be several meV off.", "The crystal's relaxation began in space group R3 with 10 atoms in the primitive cell, and didn't keep that symmetry.", "Spins are parallel out to 4.95 Å, and opposed in all of the Fe–Fe pairs at 5.02 Å and in all at 5.10 Å. The spins form alternating (010) layers, 3.7 Å apart.", "This is the lowest state found from eight collinear starts. The list's distances and energies, per Fe, are from rougher runs with fewer k-points, on the structure to which parallel spins first relaxed. With the two compared states relaxed and with the full k-points, this state lies 5.8 meV per Fe below parallel spins. The list leaves out further states, from +84 up.", "This order ends lower than in the list, after a relaxation that strains the crystal by up to 2.8% and shifts atoms by up to 0.11 Å.", "The starting structure's symmetry leaves electrons in a partly filled degenerate level, which this order's lower symmetry splits. Parallel spins weren't found with the same distortion, so the small difference between the two may hold more than a coupling of the spins.", "The electrons with a U may settle in several states, and this is the lowest that a search found in this cell."]}}